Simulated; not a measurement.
{"formula": "CrNi2Ir", "space_group": "Pmm2", "property": "magnetic ground state among collinear orders", "method": {"name": "r²SCAN", "program": "dft", "known_error": "On metals of V to Ni other than oxides and halides in our tests, it told rightly whether a magnet has a net moment or is an antiferromagnet in 82 of 96, made strong magnets' net moments 14% too large on average, and gave moments to 13 of 22 that have no magnetic order. Its competing phases and elements may have used any of our builds. Put on one zero, their energies agreed within 0.13 meV per atom in nine of ten, but about one magnetic run in fifty ended in another state."}, "notes": ["The moments are spins alone, and a site's is that within a sphere whose radius is about 0.4 of its atom's shortest bond.", "A label such as Ni1 counts that element's sites, in the structure's order.", "The values with spin–orbit coupling rest on a further run, with no atom moved and the spins started along c. All the others leave it out.", "r²SCAN puts the magnetic metals Cr, Fe and Co too low in energy beside many of their compounds, so one that has been made can seem unstable, most of all where that element is among its competing phases.", "Plain r²SCAN's moments in the antiferromagnetic metals that we tested were about right where the measured ones are large, but 1 to 2 μB too high where those are about 2 μB or less. Plain r²SCAN also gives moments, small or large, to many metals that have no magnetic order."], "caution": "Some of these results are doubtful; see the notes after them.", "values": {"magnetic_order": "antiferromagnetic", "kind_of_order_is_decided_in_this_method": true, "net_moment_μB_per_formula_unit": 0.0, "site_moments_μB": {"Cr": [2.18, -2.18], "Ni1": [0.46, -0.46]}, "with_spin_orbit": {"sizes_of_spin_moments_μB": {"Cr": 2.2, "Ni": {"from": 0.0, "to": 0.4}}}, "without_it_on_the_same_k_points": {"sizes_of_spin_moments_μB": {"Cr": 2.21, "Ni": {"from": 0.0, "to": 0.43}}}, "list_of_orders": [{"order": "the ground state's order (spins opposed in all of the Cr–Cr pairs at 2.67 Å, all at 3.52 Å and none at 5.13 Å)", "energy_meV_per_magnetic_atom": -50}, {"order": "spins opposed in all of the Cr–Cr pairs at 2.67 Å, all at 3.52 Å and half at 5.13 Å", "energy_meV_per_magnetic_atom": -23}, {"order": "spins opposed in all of the Cr–Cr pairs at 2.67 Å, half at 3.52 Å and none at 5.13 Å", "energy_meV_per_magnetic_atom": -19.4}, {"order": "spins opposed in half of the Cr–Cr pairs at 2.67 Å, all at 3.52 Å and none at 5.13 Å", "energy_meV_per_magnetic_atom": -1.0}, {"order": "parallel spins on Cr with Ni1 and Ni2 opposed", "energy_meV_per_magnetic_atom": 0}]}, "structure": {"cell": {"a": 2.626, "b": 3.586, "c": 5.101}, "sites": [["Cr", "1a", 0, 0, 0], ["Ni", "1a", 0, 0, 0.4824], ["Ni", "1d", 0.5, 0.5, 0.2527], ["Ir", "1d", 0.5, 0.5, 0.7462]], "relaxed_in": "r²SCAN", "starting_structure": "a calculated one from the Alexandria database"}, "ground_state": {"method": "r²SCAN", "program": "dft", "energy_above_hull_meV_per_atom": 83}, "notes_on_the_results": {"notes": ["By their coarse meshes of k-points, the list's energies can be several meV off.", "Spins are opposed in all of the Cr–Cr pairs at 2.63 Å and in all at 3.59 Å. The spins form alternating (110) layers, 2.1 Å apart.", "This is the lowest state found from 15 collinear starts. The list's distances and energies, per Cr, are from rougher runs with fewer k-points, on the structure relaxed from parallel spins. With the two compared states relaxed and with the full k-points, this state lies 68 meV per Cr below the state whose large Cr spins are parallel. The list leaves out further states, from +2.1 up."]}}